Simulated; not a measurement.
{"formula": "PtTeSe4", "space_group": "C2/m", "property": "effective masses", "method": {"name": "r²SCAN+rVV10 without spin–orbit coupling or phonons, as the bare bands' conductivity masses, averaged over each edge's carriers at 300 K", "program": "The DFT code and BoltzTraP2 26.3.1"}, "notes": ["The layers lie in the bc plane.", "A carrier's mass is the harmonic mean over directions.", "The distance to the next band is the least at one k-point, among the states within 0.1 eV of the edge.", "Spin–orbit coupling on its heavy atoms can change the masses markedly.", "Coordinates of k are in the reciprocal axes of the conventional cell.", "The remaining notes are on the crystal's structure and ground state.", "Without spin–orbit coupling, a narrow gap in r²SCAN+rVV10 of a compound of Sb, Te, Hg or Tl can be too wide as well as too narrow."], "caution": "Some of these results are doubtful; see the notes after them.", "values": {"electron_mass_mₑ": 0.34, "electron_masses_by_direction_mₑ": {"along a": 0.3, "along b": 0.3, "normal to the ab plane": 0.48}, "electron_mass_within_layers_mₑ": 0.36, "electron_density_of_states_mass_mₑ": 0.86, "effective_density_of_conduction_states_at_300_K_per_cm3": 2e+19, "conduction_bottom_at": "near k = (0.83, 0.27, 0.26)", "distance_to_the_next_conduction_band_eV": 0.78, "hole_mass_mₑ": 0.52, "hole_masses_by_direction_mₑ": {"along b": 0.27, "at 5° from a": 0.62, "at 5° from the normal to the ab plane": 2.0}, "hole_mass_within_layers_mₑ": 0.47, "hole_density_of_states_mass_mₑ": 2.0, "effective_density_of_valence_states_at_300_K_per_cm3": 7.1e+19, "valence_top_at": "near k = (0.16, 0.15, −0.22)", "distance_to_the_next_valence_band_eV": 0.85}, "structure": {"cell": {"a": 12.075, "b": 3.797, "c": 6.588, "beta": 101.02}, "sites": [["Pt", "2a", 0, 0, 0], ["Te", "2d", 0, 0.5, 0.5], ["Se", "4i", 0.1329, 0, 0.3474], ["Se", "4i", 0.3791, 0, 0.0923]], "relaxed_in": "r²SCAN+rVV10", "starting_structure": "a calculated one from the Open Quantum Materials Database"}, "ground_state": {"method": "r²SCAN+rVV10", "program": "dft", "energy_above_hull_meV_per_atom": 63, "magnetic_order": "none"}, "notes_on_the_results": {"notes": ["The valence band comes within 0.02 eV of its top at a point near k = (0.15, 0.15, −0.21) too.", "The gap of these bands, 0.11 eV, is well under HSE06's with spin–orbit coupling, 0.45, so a light band's mass is probably too light.", "The remaining notes are on the crystal's structure and ground state.", "The crystal's relaxation began in space group P-1 with 6 atoms in the primitive cell, and ended within 0.03 Å of the higher symmetry of space group C2/m."], "on_the_method": {"known_error": "These bands' gap is far from HSE06's, which our tests don't cover, and a light band's mass can then be off by a factor of two or more."}}, "run_times": {"this_property": ["r²SCAN+rVV10 single point with band energies, 5 runs (6 atoms, 160 k-points): from 10 s (bands at 256 k-points) to 19 s (bands at 193 k-points) on 16 vCPUs, summing to 61 s.", "r²SCAN+rVV10 single point with band energies (6 atoms, 160 k-points, bands at 2 k-points): 12 s on 4 vCPUs (AMD EPYC).", "BoltzTraP2, band interpolation and Boltzmann transport (6 atoms, 3 bands, 700 irreducible k-points): 15 s on 4 vCPUs (AMD EPYC).", "Together these used 18 vCPU-minutes."]}}